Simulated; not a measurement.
{"formula": "Ti2Ni2AlBi", "space_group": "I-42d", "property": "point defect", "of": {"defect": "Sb on Bi's site"}, "method": {"name": "r²SCAN supercell at one k-point, searched from several starting structures in PBEsol, corrected for its size, and set against HSE06's band edges", "program": "VASP 6.6.1, with our DFT code for the band edges and the permittivity, and pydefect 0.10.1 for the correction"}, "notes": ["An electron that might trap itself beside it wasn't sought. Only the nearest neighbours are listed, so longer bonds may be left out.", "The remaining notes are on the crystal's structure and ground state.", "Without spin–orbit coupling, the gap in r²SCAN of a compound of Pb, Bi or Po can be far wider than the real one, as it is in PbTe and Bi₂Te₃."], "caution": "Some of these results are doubtful; see the notes after them.", "structure": {"cell": {"a": 5.872, "c": 11.739}, "sites": [["Ti", "8c", 0, 0, 0.2409], ["Ni", "8d", 0.2318, 0.25, 0.125], ["Al", "4a", 0, 0, 0], ["Bi", "4b", 0, 0, 0.5]], "relaxed_in": "r²SCAN", "starting_structure": "a calculated one from the Open Quantum Materials Database"}, "values": {"host_band_gap_eV": 0.66, "stable_charges": [0], "transition_levels": [], "formation_energy_with_fermi_level_at_valence_band_top_eV": {"0": -0.24}, "formation_energy_with_fermi_level_in_mid_gap_eV": -0.24, "growth_for_these_energies": {"favours_the_defect": "most", "chemical_potentials_from_elements_at_0_K_eV": {"Sb": -0.84, "Bi": -0.05}, "in_equilibrium_with": ["the phases into which the crystal would decompose, in its place", "solid Ti₅Bi₄ from Alexandria", "solid Ti₈Bi₉ from the Materials Project", "solid Ni₂TiAl from the Materials Project", "solid Ti₁₀AlSb₅ (structure by analogy)", "solid Ti₁₀NiSb₅ (structure by analogy)"]}}, "ground_state": {"method": "r²SCAN", "program": "our DFT code", "energy_above_hull_meV_per_atom": 49, "magnetic_order": "none"}, "notes_on_the_results": {"notes": ["Its formation energy is below zero at every Fermi level, so either the crystal takes up this defect in bulk, or a competing phase that would limit it isn't listed.", "Charges from +2 to −2 were calculated, in a supercell of 60 atoms whose images lie 11.0 Å apart. There, at one mean-value k-point, away from Γ, VASP relaxed 15 defect structures with PBEsol, and then, with r²SCAN, the best at each charge that the defect held. A relaxation stops, often at its first step in the second functional, once it is predicted to gain under 4 meV more in the first or 8 meV in the second, and that gain is counted. One that runs out of steps may have up to 50 meV left. The size correction (after Kumagai and Oba) uses a static permittivity of 30.", "Aligned by the mean electrostatic potential, HSE06's valence-band top lies 0.15 eV below r²SCAN's, and its conduction-band bottom 0.07 eV below r²SCAN's, whose gap is 0.58 eV with the supercell's settings. These values leave out spin–orbit coupling, which hardly changes the ground state's gap. Unless it is said below, a deep level stays put while those edges move, so its depth changes by that edge's shift.", "The defect is neutral at every Fermi level, with no level in the gap.", "At a charge of 0, it has 4 Ni at 2.55 Å and 6 Ti at 2.91 to 3.02 Å, where Bi had 4 Ni at 2.61 Å and 6 Ti at 2.94 to 3.04 Å.", "These energies put the crystal 49 meV per atom above its competing phases of other formulas, so it is taken as level with them, which narrows the chemical potentials' range or fixes them."], "on_the_method": {"known_error": "This sort of defect wasn't checked systematically, but donors' levels deeper than 0.1 eV were 0.4 eV from measured ones on average, and anion vacancies' 0.6 eV; formation energies were 0.5 eV off for Schottky and Frenkel pairs, nearly all in halides, and a like calculation of neutral oxygen vacancies was 0.8 eV off."}}, "run_times": {"this_property": ["Our DFT code, r²SCAN single point (12 atoms, 75 k-points): 6 s on 4 vCPUs (AMD EPYC).", "Our DFT code, HSE06 single point with band energies (12 atoms, 75 k-points, bands at 3 k-points): 64 s on 16 vCPUs (AMD EPYC).", "Our DFT code, r²SCAN single point with band energies (12 atoms, 5×5×5 k-mesh, bands at 4 k-points): 17 s on 4 vCPUs (Intel Xeon).", "Our DFT code, r²SCAN DFPT Γ-point phonons, permittivity and Born charges with their ground state (12 atoms, 200 k-points, further k-points of its own for the field's response): 92 s on 16 vCPUs (AMD EPYC).", "pydefect, finite-size charge corrections, 12 runs: 2 to 3 s each on 4 vCPUs (AMD EPYC), summing to 28 s.", "Its runs, timed or not, include those on the perfect crystal, and any on an element, but not those behind its hull of competing phases."]}}